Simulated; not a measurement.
{"material": "amorphous SiO₂/largely crystalline HfO₂ with an oxide layer of 75% Nb and 25% Li", "family": "dipole layers between amorphous silica and largely crystalline hafnia", "design": {"dopant": "Li", "codopant": "Nb", "share": 75}, "added_cations_1e14_per_cm2": {"Li": 1.81, "Nb": 5.44}, "method": "Learned potentials made this structure. NEP89 quenched the two films, and PET-MAD relaxed them, and then, with every mass set to 25 u, melted the middle of the stack at 5000 K, held it at 3200 K for 4.5 ps, cooled it to 1400 K in 9 ps and then to 100 K, and relaxed it. r²SCAN at 500 eV (PAW, Γ point, dipole correction) then relaxed it for up to 12 steps, towards 0.12 eV/Å. Atoms tagged 0 stayed where the potentials put them, and those tagged 2 moved as one body. The undoped stacks' and crystalline oxides' values were calculated beforehand in the DFT code, with the same PAW files. A threshold shift is the vacuum step of a blank, which is the same stack with a layer of HfO₂, less this stack's.", "check_against_measurements": "This method missed its check: for six elements, differences between mean shifts were 0.32 V off, where 0.25 was allowed and predicting no change gives 0.44. That supports a large change's direction, and not its size. The other quantities are unchecked. No measured shift was compared for Li. No measured shift was compared for Nb.", "limits": "There is no silicon channel, gate metal or fixed charge, and the layer was put at the interface by hand. The potentials have no explicit long-range electrostatics. PET-MAD's energies favour large dipoles more than r²SCAN's do, so it probably exaggerates differences between layers. The slab's free faces can set its gap. The melt's height is fixed by an assumed volume for each oxide, which the added thickness mostly repeats.", "note": "This is one small glass. Its step scatters from glass to glass by 0.6 to 1.2 V, depending on the layer, so only the mean of many is a prediction. A state's shares are as the DFT code divides it among the atoms, and another division would give other shares.", "zero_of_the_shifts": "The blank only adds HfO₂ to HfO₂, which should shift nothing, yet its vacuum step lies 0.26 ± 0.05 V from that of the stack with no layer, for an unknown cause. So the zero of these shifts is unsure by about that much, and those from the blank were mostly more negative than the measured ones.", "threshold_shift_of_all_cells_V": {"mean": -0.38, "standard_error": 0.066, "cells": 128, "mean_from_the_stack_with_no_layer": -0.116}, "r2SCAN": {"vacuum_step_hafnia_less_silica_eV": -1.691, "slab_gap_eV": 3.089, "highest_filled_state_shares": {"Si": 0.0, "O": 0.93, "Hf": 0.06, "Nb": 0.01, "Li": 0.0}, "lowest_empty_state_shares": {"Si": 0.0, "O": 0.32, "Hf": 0.03, "Nb": 0.64, "Li": 0.0}, "threshold_shift_V": -0.451, "largest_force_left_eV_per_angstrom": 0.093, "dopants": {"Li": {"effective_coordination_number": 3.24, "oxygen_bond_angstrom": 1.956, "share_of_its_oxygens_on_Si": 0.67, "share_of_its_oxygens_on_Hf": 0.17}, "Nb": {"effective_coordination_number": 5.25, "oxygen_bond_angstrom": 1.966, "share_of_its_oxygens_on_Si": 0.3, "share_of_its_oxygens_on_Hf": 0.67}}, "Si_O_Si_bridges": 41, "oxygens_on_one_Si": 14, "O_O_bonds": 0}, "structure_from_the_learned_potentials": {"cell_angstrom": [10.5, 10.5, 29.0], "elements": "Si Si O O O Si O Si Si O O Si O O Si O O O O O O Si O O Si Si Si Si O O O Si O O O O Si O Si O O O O O Si O O O Si O O Si O Si O O Si O O O Si O Si O O O O O Si O Si O Hf O Hf O O O O O O O O O Hf Hf Hf Hf O O O O O O O Hf Hf Hf O O O O O Hf Hf O O O O Hf O Hf O O O Hf O Hf Hf O Hf O O Hf O O O O Hf Hf Hf O Hf O O O O O Hf O Hf O O O O Nb O O Nb O O O O O O O Nb Nb Nb O O O Li Nb O O Li O", "tags": "110100111011100001001011010000100110001000000011011111000101111100111011111111111121212121222112112221222221222212122122121212212121112121111222111111111111111111111111", "positions_angstrom": [[8.165, 5.873, 14.489], [5.725, 7.509, 9.394], [6.332, 1.3, 5.053], [1.627, 3.24, 11.201], [5.314, 8.679, 8.261], [4.929, 1.329, 5.907], [3.567, 9.248, 11.6], [8.598, 3.66, 10.333], [3.878, 8.751, 13.098], [9.841, 3.925, 6.78], [4.828, 7.484, 12.946], [9.229, 0.968, 11.646], [8.91, 2.078, 10.522], [1.359, 10.039, 5.3], [8.41, 9.022, 7.247], [3.289, 8.158, 5.48], [5.456, 6.79, 6.276], [7.458, 3.998, 11.444], [3.045, 9.826, 7.493], [9.927, 9.384, 6.818], [4.443, 6.578, 9.862], [8.284, 3.799, 7.242], [5.706, 0.404, 11.881], [2.234, 5.781, 19.126], [10.483, 0.13, 5.945], [9.757, 7.254, 12.521], [7.74, 1.018, 5.827], [6.879, 6.454, 6.971], [4.402, 2.863, 5.987], [0.426, 1.409, 6.815], [0.353, 1.017, 11.955], [3.821, 6.833, 6.259], [3.861, 0.31, 5.217], [7.997, 4.281, 14.033], [6.826, 6.441, 15.184], [8.003, 7.577, 6.642], [0.567, 2.962, 7.206], [3.082, 6.84, 7.737], [1.703, 1.952, 12.147], [7.867, 2.301, 6.814], [8.279, 9.181, 8.839], [9.19, 0.723, 5.074], [6.716, 6.516, 8.59], [3.444, 5.372, 5.633], [4.472, 10.071, 8.266], [1.948, 3.514, 6.632], [6.197, 2.509, 13.42], [4.272, 0.254, 9.683], [2.856, 9.693, 5.862], [8.355, 6.646, 13.093], [10.289, 7.306, 17.821], [3.354, 5.771, 8.917], [6.668, 8.175, 10.561], [6.817, 3.916, 12.929], [8.104, 3.951, 8.834], [0.556, 2.949, 8.824], [3.469, 4.04, 6.582], [2.467, 3.425, 16.06], [7.447, 10.14, 6.609], [10.257, 8.378, 13.621], [1.854, 2.19, 15.252], [3.116, 1.266, 11.797], [0.93, 4.04, 10.008], [9.962, 4.537, 10.534], [3.98, 4.497, 8.087], [5.157, 0.792, 7.44], [1.968, 5.248, 9.607], [8.635, 10.044, 11.198], [4.193, 0.207, 11.265], [7.414, 4.981, 6.546], [8.224, 8.715, 10.388], [9.33, 7.666, 10.985], [7.5, 6.285, 19.935], [3.906, 3.882, 18.673], [9.314, 8.964, 18.585], [5.603, 4.946, 13.082], [5.791, 2.512, 20.266], [9.458, 5.967, 15.489], [9.346, 10.465, 16.992], [2.894, 5.847, 14.009], [7.443, 9.804, 14.639], [9.335, 5.285, 19.474], [2.344, 9.579, 23.938], [5.741, 7.71, 20.122], [2.342, 2.895, 22.413], [0.731, 0.769, 19.896], [5.841, 8.144, 22.418], [5.999, 7.339, 16.899], [4.092, 6.741, 21.932], [5.932, 5.142, 20.185], [9.344, 9.575, 23.943], [7.592, 9.263, 22.126], [2.341, 1.519, 23.885], [4.353, 1.125, 18.179], [0.75, 9.403, 18.991], [4.094, 0.23, 23.51], [2.997, 4.979, 17.134], [0.439, 3.937, 19.594], [2.342, 6.769, 23.888], [0.592, 9.262, 22.123], [0.595, 6.742, 21.931], [1.948, 6.683, 16.416], [0.592, 4.012, 22.12], [5.842, 2.896, 22.413], [7.593, 0.228, 23.511], [2.34, 4.328, 23.939], [7.591, 6.743, 21.932], [2.096, 2.845, 20.284], [4.091, 1.492, 21.929], [7.593, 5.479, 23.511], [0.595, 1.491, 21.927], [9.343, 2.895, 22.412], [9.519, 2.778, 20.364], [5.844, 4.324, 23.942], [2.997, 9.135, 17.539], [4.092, 5.479, 23.514], [7.594, 1.491, 21.928], [3.979, 9.917, 15.909], [0.593, 5.478, 23.51], [9.343, 6.766, 23.886], [1.324, 7.068, 14.415], [4.093, 4.013, 22.125], [2.965, 8.095, 20.033], [9.343, 8.145, 22.417], [4.41, 6.739, 18.024], [4.096, 9.265, 22.121], [9.342, 1.515, 23.881], [5.493, 9.441, 17.346], [2.344, 8.145, 22.416], [4.245, 9.563, 19.241], [0.593, 0.23, 23.509], [8.836, 7.932, 20.192], [4.26, 6.149, 19.921], [9.182, 0.14, 19.848], [5.842, 9.573, 23.947], [5.93, 10.316, 20.042], [9.343, 4.326, 23.94], [2.783, 0.406, 19.915], [7.337, 1.09, 19.932], [7.703, 8.656, 17.227], [1.802, 7.692, 18.305], [5.844, 1.513, 23.88], [7.593, 4.013, 22.123], [5.84, 6.764, 23.888], [5.638, 0.763, 15.581], [4.008, 2.213, 19.557], [0.355, 2.031, 18.369], [0.58, 4.614, 17.666], [6.387, 0.654, 13.681], [8.716, 3.692, 17.204], [4.621, 9.999, 13.873], [2.552, 0.79, 15.61], [4.67, 7.877, 15.486], [7.544, 6.21, 17.874], [8.439, 1.19, 13.041], [0.486, 6.218, 12.769], [9.4, 1.934, 16.87], [4.694, 6.096, 14.29], [9.413, 5.491, 17.449], [7.437, 1.263, 17.944], [8.086, 1.614, 15.555], [1.825, 2.464, 13.657], [9.053, 2.585, 14.21], [7.214, 10.435, 16.532], [0.198, 2.181, 15.521], [2.55, 8.595, 14.038], [9.281, 9.883, 14.102], [4.659, 5.247, 16.011]]}, "structure_after_r2SCAN": {"cell_angstrom": [10.5, 10.5, 29.0], "elements": "Si Si O O O Si O Si Si O O Si O O Si O O O O O O Si O O Si Si Si Si O O O Si O O O O Si O Si O O O O O Si O O O Si O O Si O Si O O Si O O O Si O Si O O O O O Si O Si O Hf O Hf O O O O O O O O O Hf Hf Hf Hf O O O O O O O Hf Hf Hf O O O O O Hf Hf O O O O Hf O Hf O O O Hf O Hf Hf O Hf O O Hf O O O O Hf Hf Hf O Hf O O O O O Hf O Hf O O O O Nb O O Nb O O O O O O O Nb Nb Nb O O O Li Nb O O Li O", "tags": "110100111011100001001011010000100110001000000011011111000101111100111011111111111121212121222112112221222221222212122122121212212121112121111222111111111111111111111111", "positions_angstrom": [[7.871, 5.916, 14.532], [5.703, 7.502, 9.382], [6.332, 1.3, 5.053], [1.511, 3.271, 11.255], [5.314, 8.679, 8.261], [4.929, 1.329, 5.907], [3.339, 9.266, 11.638], [8.523, 3.723, 10.364], [3.621, 8.806, 13.156], [9.841, 3.925, 6.78], [4.596, 7.546, 13.026], [9.1, 0.996, 11.72], [8.794, 2.154, 10.642], [1.359, 10.039, 5.3], [8.41, 9.022, 7.247], [3.289, 8.158, 5.48], [5.456, 6.79, 6.276], [7.341, 4.114, 11.434], [3.045, 9.826, 7.493], [9.927, 9.384, 6.818], [4.427, 6.569, 9.858], [8.284, 3.799, 7.242], [5.535, 0.329, 11.956], [1.895, 5.8, 19.161], [10.483, 0.13, 5.945], [9.524, 7.294, 12.619], [7.74, 1.018, 5.827], [6.879, 6.454, 6.971], [4.402, 2.863, 5.987], [0.426, 1.409, 6.815], [0.23, 1.024, 11.98], [3.821, 6.833, 6.259], [3.861, 0.31, 5.217], [7.76, 4.337, 14.034], [6.508, 6.443, 15.214], [8.003, 7.577, 6.642], [0.567, 2.962, 7.206], [3.082, 6.84, 7.737], [1.57, 1.962, 12.174], [7.867, 2.301, 6.814], [8.279, 9.181, 8.839], [9.19, 0.723, 5.074], [6.716, 6.516, 8.59], [3.444, 5.372, 5.633], [4.472, 10.071, 8.266], [1.948, 3.514, 6.632], [6.056, 2.515, 13.329], [4.23, 0.206, 9.704], [2.856, 9.693, 5.862], [8.09, 6.75, 13.176], [9.921, 7.284, 17.918], [3.336, 5.762, 8.917], [6.599, 8.201, 10.556], [6.623, 3.971, 12.886], [8.104, 3.951, 8.834], [0.556, 2.949, 8.824], [3.469, 4.04, 6.582], [2.151, 3.463, 16.1], [7.447, 10.14, 6.609], [10.032, 8.414, 13.719], [1.565, 2.202, 15.302], [2.988, 1.293, 11.782], [0.875, 4.05, 10.014], [9.907, 4.581, 10.516], [3.98, 4.497, 8.087], [5.157, 0.792, 7.44], [1.946, 5.236, 9.604], [8.501, 10.109, 11.178], [4.035, 0.186, 11.277], [7.414, 4.981, 6.546], [8.145, 8.756, 10.395], [9.205, 7.71, 11.07], [7.118, 6.254, 20.017], [3.506, 3.841, 18.731], [8.937, 8.943, 18.674], [5.368, 4.951, 13.083], [5.396, 2.504, 20.351], [9.106, 5.99, 15.598], [8.994, 10.463, 17.068], [2.646, 5.894, 14.028], [7.165, 9.816, 14.701], [8.933, 5.255, 19.576], [1.926, 9.549, 24.023], [5.322, 7.726, 20.231], [1.924, 2.865, 22.498], [0.334, 0.744, 19.979], [5.423, 8.114, 22.503], [5.65, 7.319, 16.948], [3.674, 6.711, 22.017], [5.532, 5.143, 20.279], [8.926, 9.545, 24.028], [7.174, 9.233, 22.21], [1.923, 1.489, 23.97], [3.981, 1.114, 18.25], [0.372, 9.396, 19.062], [3.676, 0.2, 23.595], [2.704, 4.998, 17.185], [0.021, 3.894, 19.664], [1.924, 6.74, 23.973], [0.174, 9.232, 22.207], [0.177, 6.712, 22.016], [1.61, 6.684, 16.48], [0.174, 3.983, 22.205], [5.424, 2.866, 22.498], [7.175, 0.198, 23.596], [1.922, 4.298, 24.024], [7.173, 6.713, 22.017], [1.687, 2.826, 20.37], [3.673, 1.462, 22.014], [7.175, 5.449, 23.596], [0.177, 1.461, 22.012], [8.925, 2.865, 22.497], [9.089, 2.74, 20.434], [5.426, 4.294, 24.027], [2.675, 9.117, 17.606], [3.674, 5.449, 23.598], [7.176, 1.461, 22.013], [3.67, 9.933, 15.978], [0.175, 5.448, 23.595], [8.925, 6.736, 23.97], [1.083, 7.092, 14.485], [3.675, 3.983, 22.21], [2.575, 8.096, 20.106], [8.925, 8.115, 22.502], [4.091, 6.725, 18.105], [3.678, 9.235, 22.206], [8.924, 1.485, 23.966], [5.169, 9.457, 17.415], [1.926, 8.116, 22.5], [3.884, 9.538, 19.318], [0.175, 0.2, 23.594], [8.441, 7.909, 20.273], [3.872, 6.16, 20.009], [8.794, 0.116, 19.926], [5.424, 9.543, 24.032], [5.575, 10.33, 20.096], [8.925, 4.296, 24.025], [2.402, 0.4, 19.981], [6.964, 1.12, 19.997], [7.359, 8.636, 17.297], [1.432, 7.701, 18.371], [5.426, 1.483, 23.965], [7.175, 3.983, 22.208], [5.422, 6.734, 23.973], [5.344, 0.79, 15.641], [3.613, 2.184, 19.635], [-0.029, 2.009, 18.45], [0.197, 4.605, 17.77], [6.131, 0.672, 13.751], [8.363, 3.681, 17.264], [4.326, 10.074, 13.932], [2.24, 0.806, 15.713], [4.37, 7.91, 15.535], [7.159, 6.182, 17.956], [8.309, 1.143, 13.128], [0.192, 6.204, 12.902], [9.082, 1.932, 16.904], [4.449, 6.112, 14.3], [9.037, 5.48, 17.524], [7.081, 1.254, 18.0], [7.767, 1.639, 15.601], [1.654, 2.436, 13.706], [8.77, 2.606, 14.256], [6.883, 10.43, 16.61], [-0.093, 2.188, 15.562], [2.289, 8.637, 14.084], [9.007, 9.924, 14.154], [4.359, 5.316, 16.06]]}, "run_times": ["melt and quench of 2 cells with the learned potential PET-MAD, 64 runs (168 atoms): 2,368 to 6,025 s each on 4 vCPUs (AMD EPYC, Intel Xeon).", "r²SCAN relaxation, 128 runs (168 atoms): 86 to 1,017 s each on 16 vCPUs (AMD EPYC, Intel Xeon).", "HSE06 single point, 4 runs (168 atoms): 381 to 480 s each on 16 vCPUs (AMD EPYC)."]}